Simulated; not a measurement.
{"formula": "Ba2SiO4", "space_group": "Pnma", "property": "refractive index and optical absorption", "method": {"name": "r²SCAN by independent particles, moved to HSE06's gap, without excitons, local fields, phonons or spin–orbit coupling", "program": "dft", "known_error": "In our tests on 54 crystals with direct gaps over 1.2 eV, it missed the refractive index measured below the gap by 3% on average, while Abbe numbers were about a quarter too high, and absorption near the edge was often only half the measured."}, "notes": ["The onsets share the error of HSE06's gap. In our tests on 19 crystals other than halides to which it gave over 6 eV, HSE06 missed the measured gap, mostly an edge of absorption, by 0.65 eV on average, and was usually too narrow.", "The remaining notes are on the crystal's structure and ground state.", "The gap in r²SCAN is typically 20 to 30% too narrow, by our tests."], "structure": {"cell": {"a": 7.521, "b": 5.802, "c": 10.257}, "sites": [["Ba", "4c", 0.0086, 0.25, 0.1943], ["Ba", "4c", 0.3389, 0.25, 0.9155], ["Si", "4c", 0.272, 0.25, 0.5794], ["O", "4c", 0.194, 0.25, 0.4291], ["O", "4c", 0.4886, 0.25, 0.584], ["O", "8d", 0.1929, 0.0189, 0.6499]], "relaxed_in": "r²SCAN", "starting_structure": "a calculated one from the Materials Project"}, "values": {"refractive_index_at_long_wavelengths": 1.79, "electronic_permittivity": 3.22, "refractive_index_at_589_nm": 1.82, "refractive_index_at_589_nm_by_polarisation": {"along a": 1.83, "along b": 1.81, "along c": 1.81}, "birefringence_at_long_wavelengths": 0.024, "birefringence_at_589_nm": 0.025, "abbe_number": 53, "onset_of_direct_absorption_at_1_per_μm_eV": 6.69, "onset_above_band_gap_eV": 0.27, "onset_of_direct_absorption_at_10_per_μm_eV": 7.01, "direct_absorption_at_589_nm_per_μm": 0, "efficiency_of_an_ideal_solar_cell_0.5_μm_thick_by_direct_absorption_percent": 0.0}, "measured": ["Measured: refractive index 1.81 (at 589 nm, least principal value).", "Measured: refractive index 1.81 (at 589 nm, least principal value, immersion).", "Measured: refractive index 1.83 (at 589 nm, greatest principal value, immersion)."], "ground_state": {"method": "r²SCAN", "program": "dft", "energy_above_hull_meV_per_atom": 0, "magnetic_order": "none"}, "notes_on_the_results": {"notes": ["Every transition is moved up by 1.02 eV, which makes the least direct gap 6.42 eV, as in HSE06. That is also its band gap.", "The transition across r²SCAN's least direct gap, at Γ, is weak: its Kane energy 2|p|²/m is 0.32 eV, as a mean over polarisations (0.97 along a, 0.00 along b and 0.00 along c). The first transition at that point whose mean Kane energy is 1 eV or more lies 0.30 eV higher.", "Some polarisation reaches 1 per μm at 6.56 eV, and at 6.79 eV all of them do, a spread of 0.23 eV. By axis, it is first reached at 6.56 eV along a, 6.79 eV along b and 6.67 eV along c.", "Up to 13 eV, the mean ε₂, smoothed, has a peak of 4.1 at 8.8 eV."]}, "run_times": {"this_property": ["HSE06 single point with band energies (28 atoms, 18 k-points, bands at 1 k-point): 2.0 min on 16 vCPUs (Intel Xeon).", "r²SCAN single point with independent-particle optics, 2 runs (28 atoms, 54 k-points): 70 s (1 k-point for the optics, 97 empty bands) and 60 min (132 empty bands) on 4 vCPUs (AMD EPYC).", "Together these used 4.6 vCPU-hours."]}}